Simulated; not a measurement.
{"formula": "C22H24N4O4Zn", "space_group": "P-1", "property": "point defect", "of": {"defect": "Zn vacancy"}, "method": {"name": "r²SCAN+rVV10 supercell at one k-point, searched from several starting structures in PBEsol, corrected for its size, and set against HSE06's band edges", "program": "VASP 6.6.1, with our DFT code for the band edges and the permittivity, and pydefect 0.10.1 for the correction"}, "notes": ["Charges from +2 to −2 were calculated, in a supercell of 110 atoms whose images lie 9.2 Å apart. There, at one mean-value k-point, away from Γ, VASP relaxed 16 defect structures with PBEsol, and then, with r²SCAN+rVV10, the best at each charge that the defect held. A relaxation stops, often at its first step in the second functional, once it is predicted to gain under 4 meV more in the first or 8 meV in the second, and that gain is counted. One that runs out of steps may have up to 50 meV left. The size correction (after Kumagai and Oba) uses a static permittivity of 3.2 to 5.0 by axis.", "Only the nearest neighbours are listed, so longer bonds may be left out.", "The remaining notes are on the crystal's structure and ground state.", "The gap in r²SCAN+rVV10 is typically 20 to 30% too narrow, by our tests."], "caution": "Some of these results are doubtful; see the notes after them.", "structure": {"cell": {"a": 6.877, "b": 8.17, "c": 9.803, "alpha": 82.42, "beta": 73.13, "gamma": 75.07}, "sites": [["N", "2i", 0.0771, 0.0431, 0.4933], ["N", "2i", 0.2708, 0.8917, 0.8213], ["H", "2i", 0.0796, 0.6785, 0.4084], ["H", "2i", 0.0772, 0.4793, 0.3533], ["H", "2i", 0.0952, 0.7566, 0.7658], ["H", "2i", 0.162, 0.4688, 0.7777], ["H", "2i", 0.1966, 0.956, 0.2887], ["H", "2i", 0.2992, 0.5689, 0.2829], ["H", "2i", 0.3273, 0.3784, 0.0942], ["H", "2i", 0.3037, 0.2391, 0.5286], ["H", "2i", 0.35, 0.5, 0.9281], ["H", "2i", 0.3652, 0.6577, 0.5417], ["H", "2i", 0.471, 0.0169, 0.862], ["H", "2i", 0.5148, 0.2943, 0.9408], ["Zn", "1a", 0, 0, 0], ["C", "2i", 0.0409, 0.696, 0.2], ["C", "2i", 0.1145, 0.3577, 0.8369], ["C", "2i", 0.1287, 0.5972, 0.3184], ["C", "2i", 0.2018, 0.2901, 0.9511], ["C", "2i", 0.2113, 0.0284, 0.37], ["C", "2i", 0.2445, 0.7916, 0.734], ["C", "2i", 0.3566, 0.3727, 0.9793], ["C", "2i", 0.3956, 0.7379, 0.6093], ["C", "2i", 0.3915, 0.1019, 0.3382], ["C", "2i", 0.4216, 0.2061, 0.4293], ["C", "2i", 0.4506, 0.9405, 0.787], ["O", "2i", 0.1168, 0.8218, 0.1417], ["O", "2i", 0.164, 0.1614, 0.0329]], "relaxed_in": "r²SCAN+rVV10", "starting_structure": "a measured one from the Crystallography Open Database"}, "values": {"stable_charges": null, "transition_levels": null, "formation_energy_with_fermi_level_at_valence_band_top_eV": null, "formation_energy_with_fermi_level_in_mid_gap_eV": null}, "ground_state": {"method": "r²SCAN+rVV10", "program": "our DFT code", "energy_above_hull_meV_per_atom": 207, "magnetic_order": "none"}, "notes_on_the_results": {"notes": ["The band edges are HSE06's, by our DFT code, 2.9 eV apart. Aligned by the mean electrostatic potential, HSE06's valence-band top lies 0.62 eV below r²SCAN+rVV10's, and its conduction-band bottom 0.41 eV above r²SCAN+rVV10's, whose gap is 1.84 eV with the supercell's settings. Unless it is said below, a deep level stays put while those edges move, so its depth changes by that edge's shift.", "The defect's levels aren't settled, since at a charge of +2, 0 and −2 the whole cell rearranged.", "The study goes on without counting those runs of the defect, so none of the numbers below is settled. That leaves no calculated state at a charge of +2 and −2, though one there may be stable. It may lie far lower, so any formation energy below may be far too high, and any charge beyond those that were calculated is a guess. As the Fermi level rises through the gap, the defect's charge goes from +1 to 0, then −1. (+1/0) lies 0.54 eV above the valence-band top and 2.32 eV below the conduction-band bottom. (0/−1) lies 0.96 eV above the valence-band top and 1.90 eV below the conduction-band bottom.", "At a charge of 0, its 4 nearest O (at first 2.05 Å away) move about 0.05 Å outwards, and its 2 nearest N (at first 2.23 Å away) move about 0.2 Å outwards. At a charge of −1, with one unpaired electron and 75% of the atoms' spin on four O, its 4 nearest O (at first 2.05 Å away) move about 0.15 Å outwards, and its 2 nearest N (at first 2.23 Å away) move about 0.2 Å outwards. At a charge of +1, with one unpaired electron and 80% of the atoms' spin on two O, one O atom nearby moves 1.0 Å, and then has 1 C at 1.33 Å and 1 O at 1.44 Å, while 2 other O atoms move 0.6 to 0.9 Å.", "Formation energy, not settled: 5.81 eV with the Fermi level in mid-gap (5.74 eV at the valence-band top and 4.38 eV at the conduction-band bottom), with a chemical potential, counted from the element at 0 K, of −0.71 eV for Zn, in equilibrium with elemental C, solid CH₄ from the Materials Project, solid NH₃ from the Materials Project, solid ZnO from the Materials Project and solid NH₃·H₂O. By these energies the crystal can't form from H₂, N₂ and O₂ at 1000 K and 1 bar (−0.71 eV for H, −1.03 eV for N and −1.10 eV for O), so, of the growths that its competing phases allow, the one that needs the least of those gases is taken, whether or not it is the best. These energies put the crystal 207 meV per atom above its competing phases of other formulas, so it is taken as level with them, which narrows the chemical potentials' range or fixes them.", "At a charge of 0 the defect can capture an electron from the conduction-band bottom, which frees 1.90 eV. Its luminescence isn't settled, since its levels aren't, so these numbers are only for information. The atoms then move, by 2.0 amu^½ Å in mass-weighted distance, and give 0.34 eV to phonons, so the emission peaks at 1.56 eV. Of that relaxation, 0.11 eV is the correction for the cell's size, mostly for the ions' polarisation beyond it. The motion and its forces are only those within the cell. By the forces that set off that motion, the phonons' mean energy is 57 meV, and so the Huang–Rhys factor is 6.0. That makes the band 0.33 eV wide at half its height in the cold, and 0.37 eV at 300 K. The two states' parabolas cross 1.8 eV up, which is the classical barrier to capture without light. Any error in HSE06's gap passes into these energies.", "At a charge of +2, 0 and −2 at least one starting structure didn't settle, or rearranged the whole cell, and is left out.", "These further numbers aren't settled. A state at a charge of −2 isn't counted, since the whole cell rearranged. If it is counted, then by r²SCAN+rVV10's own states, at +1, 0, −1 and −2, (−1/−2) lies 0.25 eV below the conduction-band bottom.", "The remaining notes are on the crystal's structure and ground state.", "Its volume ends 7% smaller than in the measured structure from which it began. The calculation leaves out thermal and zero-point expansion."], "on_the_method": {"known_error": "This sort of defect wasn't checked systematically, but donors' levels deeper than 0.1 eV were 0.4 eV from measured ones on average, and anion vacancies' 0.6 eV; formation energies were 0.5 eV off for Schottky and Frenkel pairs, nearly all in halides, and a like calculation of neutral oxygen vacancies was 0.8 eV off."}}, "run_times": {"this_property": ["Our DFT code, r²SCAN single point, 2 runs (55 atoms): 8 s (18 k-points) and 20 s (96 k-points) on 16 vCPUs (AMD EPYC).", "Our DFT code, r²SCAN single point with band energies, 3 runs (55 atoms): from 11 s (18 k-points, bands at 30 k-points) to 22 s (18 k-points, bands at 92 k-points) on 16 vCPUs, summing to 48 s.", "Our DFT code, HSE06 single point with band energies (55 atoms, 18 k-points, bands at 2 k-points): 3.2 min on 32 vCPUs (Intel Xeon).", "Our DFT code, r²SCAN DFPT Γ-point phonons, permittivity and Born charges with their ground state (55 atoms, 32 k-points, further k-points of its own for the field's response): 3.3 min on 16 vCPUs (Intel Xeon).", "pydefect, finite-size charge corrections, 22 runs: 2 to 3 s each on 4 vCPUs, summing to 52 s.", "Its runs, timed or not, include those on the perfect crystal, and any on an element, but not those behind its hull of competing phases."]}}